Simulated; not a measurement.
{"formula": "Dy3GaO6", "space_group": "Cmc2_1", "property": "spontaneous polarisation and its reversal", "method": {"name": "r²SCAN, by the Berry phase along a path from a relaxed non-polar structure, at 0 K", "program": "Our DFT code, with our own scripts for that structure, the path, the branch and the barrier", "known_error": "In our tests on 22 ferroelectric phases, the polarisation at 0 K was typically 28% from the one measured at finite temperature and usually too high, by half or more in all five with barriers under 5 meV per atom. At worst it was 6.6 times the measured one in SrBi₂Ta₂O₉ and 3.5 times in Sn₂P₂S₆, or 1.9 and 2.3 times other published values, which we took up only after seeing those misses. No measurement tests the barrier or the field."}, "notes": ["The polarisation by this route is the change from the reference, a non-polar structure halfway to the reversed crystal, on the one branch that the Berry phase follows over 7 points of a path from there to the crystal, which are interpolated and not relaxed. It is the charge that this route carries, and one that moves other atoms, or turns whole molecules, can give another size or the opposite sign.", "The reference was relaxed with its symmetry held, and is given with its own axes, origin and order of sites.", "The reference is the top of the path. Another route could be easier.", "The ideal field comes from the path's steepest slope of the energy against the polarisation, with the whole crystal turning over at once. Real crystals switch at far lower fields, by moving the walls between domains, if they don't break down first.", "Of six far references that were found, DFT was given only the two that a learned potential, PET-OMat, chose after relaxing each itself. No value here is the potential's.", "References were sought only in the crystal's primitive cell. An antipolar order that needs a larger cell wasn't tried, and could lie far lower, even below the crystal.", "The tests that give the known error had no compound of Dy.", "Beside a near reference, a far one is taken for the top of the polar well only where a firm path with a low barrier leads to it.", "The remaining notes are on the crystal's structure and ground state.", "Dy is calculated as trivalent, with its 4f electrons held in the core, so their moment and levels are left out. Its PAW file is pslibrary's, regenerated with an added f projector that was set by agreement with VASP.", "The gap in r²SCAN is usually too narrow, but the 4f levels that are left out, above all Pr's and Tb's, can really lie inside a wide gap, and make the real one narrower still."], "caution": "Some of these results are doubtful; see the notes after them.", "values": {"spontaneous_polarisation_μC_per_cm2": null, "switching_barrier_upper_bound_meV_per_atom": 223, "polar_well_depth_upper_bound_meV_per_atom": 223, "ideal_switching_field_upper_bound_MV_per_cm": 195, "polarisation_by_this_route_μC_per_cm2": 33.3, "its_components_along_the_axes_μC_per_cm2": {"c": 33.3}, "quanta_between_branches_μC_per_cm2": {"c": 32.8}, "shifts_along_the_polarisation_Å": {"Dy1": -0.02, "Dy2": 0.23, "Ga": 0.4, "O1": -0.24, "O2": -0.18, "O3": 0.11, "O4": 0.1}, "reference_band_gap_eV": 2.37, "reference_energy_above_the_crystal_meV_per_atom": 223, "reference_structure": {"space_group": "C2/c", "cell": {"a": 8.946, "b": 10.86, "c": 5.481, "beta": 91.11}, "sites": [["Dy", "4e", 0, 0.607, 0.25], ["Dy", "8f", 0.2221, 0.1182, 0.7197], ["Ga", "4e", 0, 0.1424, 0.25], ["O", "4a", 0, 0, 0], ["O", "4c", 0.25, 0.25, 0], ["O", "8f", 0.0926, 0.2468, 0.4681], ["O", "8f", 0.1508, 0.4982, 0.0176]]}}, "structure": {"cell": {"a": 8.828, "b": 11.065, "c": 5.399}, "sites": [["Dy", "4a", 0, 0.1023, 0], ["Dy", "8b", 0.1929, 0.3948, 0.0479], ["Ga", "4a", 0, 0.3069, 0.5787], ["O", "4a", 0, 0.284, 0.2423], ["O", "4a", 0, 0.4611, 0.7208], ["O", "8b", 0.1603, 0.0163, 0.2748], ["O", "8b", 0.158, 0.2365, 0.7567]], "relaxed_in": "r²SCAN", "starting_structure": "a measured one from the Crystallography Open Database"}, "ground_state": {"method": "r²SCAN", "program": "our DFT code", "energy_above_hull_meV_per_atom": 0, "magnetic_order_without_4f_moments": "none"}, "notes_on_the_results": {"notes": ["The polarisation is given as this route's and not as the crystal's, since the route carries so little charge for its barrier that a field is unlikely to drive it.", "The shifts of the crystal's sites run from the reference to the crystal, and are measured from the mean of the O atoms. The largest shift in any direction is 0.78 Å, of Ga.", "The path has a gap at every point that was calculated.", "Another reference, in space group P2_1/m, lies 256 meV per atom above the crystal. Its unrelaxed path's barrier is 256 meV per atom. It gives the same polarisation.", "Another reference, in space group C2/c, lies 247 meV per atom above the crystal. Its unrelaxed path's barrier is 306 meV per atom. By that route the polarisation would be 15.9 μC/cm² along −c, since other atoms end in other places, and so more or less charge is carried across the crystal.", "Another reference, in space group C2/c, lies 385 meV per atom above the crystal. Its unrelaxed path's barrier is 385 meV per atom. It gives the same polarisation.", "The search went on to far references, which take a large shear, or a shift of over 1.2 Å for some atom or 0.56 Å as a root mean square. Their paths' values are printed only for comparison, since a real crystal may well not switch by so long a route.", "A far one, in space group P-1, lies 167 meV per atom above the crystal. Its unrelaxed path's barrier is 424 meV per atom, and it carries 33.3 μC/cm².", "A far one, in space group P2_1/c, lies 132 meV per atom above the crystal. Its unrelaxed path's barrier is 451 meV per atom, and it carries 65.1 μC/cm²."]}, "run_times": {"this_property": ["Our DFT code, r²SCAN relaxation, 11 runs (20 atoms): from 7 s (36 k-points, 2 steps) to 25 s (48 k-points, 12 steps) on 16 vCPUs (AMD EPYC), summing to 2.5 min.", "Our DFT code, r²SCAN single point, 6 runs (20 atoms): from 10 s to 16 s (both of those: 150 k-points) on 16 vCPUs (AMD EPYC), summing to 77 s.", "Our DFT code, r²SCAN single point with band energies, 7 runs (20 atoms): from 9 s (36 k-points, bands at 37 k-points) to 18 s (90 k-points, bands at 171 k-points) on 16 vCPUs (AMD EPYC), summing to 92 s.", "Our DFT code, r²SCAN single point with band energies, 5 runs (20 atoms): from 15 s (36 k-points, bands at 5 k-points) to 25 s (90 k-points, bands at 5 k-points) on 4 vCPUs (AMD EPYC), summing to 93 s.", "Our DFT code, r²SCAN single point with Berry-phase polarisation, 22 runs (20 atoms): from 11 s (80 k-points) to 20 s (150 k-points) on 16 vCPUs, summing to 5.7 min.", "Our DFT code, r²SCAN single point with Berry-phase polarisation, 25 runs (20 atoms): from 19 s (80 k-points) to 42 s (150 k-points) on 4 vCPUs (AMD EPYC), summing to 12 min.", "The learned potential PET-OMat, screening of polarisation-switching paths (20 atoms, 6 paths): 34 s on 4 vCPUs (AMD EPYC).", "Together these used 3.9 vCPU-hours."]}}